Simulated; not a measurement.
{"formula": "Na3Cr(CO3)(PO4)", "space_group": "P2_1/m", "property": "orbital make-up of the electronic states", "method": {"name": "r²SCAN+U (U = 1 eV on Cr), with Löwdin's projections of the states", "program": "our DFT code", "known_error": "In our tests on eleven compounds of Cr to Ni, VASP's U, which acts on other orbitals than our DFT code's, gave the d states 1 to 9 points more of the valence edge, in one made the lowest empty state another band's, and moved the d states' centre up by up to 0.4 eV and the anion's p down by up to 0.6 in the five where those were compared, while another choice of orbitals often changes a share by 10 to 60% of itself."}, "notes": ["Our DFT code projects the states on free atoms' orbitals, made orthogonal by Löwdin's method, and our own script averages over energy, so counts and shares are approximate.", "A shell's centre is the mean energy of the middle 80% of its filled states, over all its element's atoms, and its marks are the means around their 10% and 90% points. Its count includes its share of the bonds, so a formally empty shell has one too.", "What a shell has below the lowest energy that is counted, as in the 2s bands of N, O and F, is left out, so its count can be short.", "Energies are from the valence-band top, and states are counted down to −12 eV. A shell may have gaps between its marks, so its centre is a mean and needn't be a level. Weight in a distant band can pull a mark far out, and the centre too.", "The U lowers the filled states of the shell that it acts on and raises the empty ones, so these figures depend on its size.", "The shares of the highest filled and the lowest empty state are means over any states that are degenerate with them. Those within 0.3 eV can differ, since a flatter band nearby can outweigh that state.", "The rest of the states lies in shells that aren't named, such as most elements' outer s, or in no orbital, as between the atoms. Most metals' empty p shells aren't projected on, so their neighbours' counts and shares take in part of that weight.", "The remaining notes are on the crystal's structure and ground state.", "In our tests on oxides, the gap in r²SCAN with a U missed measured ones by 0.5 eV on average, and was about as often too wide as too narrow.", "r²SCAN+U can choose the wrong magnetic order, or give one to a crystal that really has none."], "caution": "The crystal's structure or ground state is in some doubt; see the notes after the results.", "values": {"filled_shells": {"Cr 3d": {"electrons_per_atom": 4.4, "centre_eV": -1.64, "lower_mark_eV": -5.8, "upper_mark_eV": -0.1}, "C 2p": {"electrons_per_atom": 1.4, "centre_eV": -8.33, "lower_mark_eV": -8.7, "upper_mark_eV": -7.6}, "P 3p": {"electrons_per_atom": 1.1, "centre_eV": -7.52, "lower_mark_eV": -8.1, "upper_mark_eV": -5.5}, "O 2p": {"electrons_per_atom": 5.0, "centre_eV": -5.34, "lower_mark_eV": -8.9, "upper_mark_eV": -3.2}}, "shares_within_0.3_eV_of_the_valence_band_top_percent": {"Cr 3d": 75, "O 2p": 16, "P 3p": 1, "the rest": 8}, "shares_within_0.3_eV_of_the_conduction_band_bottom_percent": {"Cr 3d": 74, "O 2p": 14, "P 3p": 1, "the rest": 10}, "shares_of_the_highest_filled_state_percent": {"Cr 3d": 75, "O 2p": 17, "the rest": 8}, "shares_of_the_lowest_empty_state_percent": {"Cr 3d": 76, "O 2p": 11, "P 3p": 2, "the rest": 10}}, "structure": {"cell": {"a": 5.183, "b": 6.545, "c": 9.072, "beta": 91.12}, "sites": [["Na", "2e", 0.2164, 0.25, 0.09], ["Na", "4f", 0.248, 0.499, 0.7399], ["Cr", "2e", 0.7687, 0.25, 0.6443], ["C", "2e", 0.7168, 0.25, 0.9465], ["P", "2e", 0.316, 0.25, 0.4179], ["O", "2e", 0.1939, 0.25, 0.5691], ["O", "2e", 0.4881, 0.25, 0.8913], ["O", "2e", 0.6151, 0.25, 0.4359], ["O", "2e", 0.7572, 0.25, 0.0866], ["O", "2e", 0.9147, 0.25, 0.8601], ["O", "4f", 0.2361, 0.0621, 0.3236]], "relaxed_in": "r²SCAN+U (U = 1 eV on Cr)", "starting_structure": "a calculated one from the Materials Project"}, "ground_state": {"method": "r²SCAN+U", "program": "our DFT code", "energy_above_hull_meV_per_atom": 56, "magnetic_order": "antiferromagnetic"}, "notes_on_the_results": {"notes": ["The remaining notes are on the crystal's structure and ground state.", "Learned potentials relaxed some other structures of this formula and put them higher, and DFT didn't calculate them, so one may still be lower.", "The electrons with a U may settle in several states, and this is the lowest that a search found in this cell."]}, "run_times": {"this_property": ["Our DFT code, r²SCAN+U single point with density of states (52 atoms, 3×3×3 k-mesh, 294-point k-mesh for the density of states, spin-polarised): 9.2 min on 16 vCPUs (Intel Xeon)."]}}